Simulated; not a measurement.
{"series": "A molecule breaks one of a surface atom's bonds (the proton's relay: none; the surface: Si(100)-(2×1), with one Cl on each dimer atom; the site: 1; the bond: to *Ge (a back bond); the atom's end groups: Cl₂; the atom's bonds to the solid: 2; the earlier steps: 1 × Cl₂; the atom's replaced neighbours: 1 Ge)", "what_changes": "the etchant", "about": "These values are gathered from the members' own records, and the series may have further members that aren't given here. A pair of members is compared in the methods that have both. The methods disagree on it if two put it in opposite orders, each by more than any stated margin, and it's otherwise too close to tell if one is within that margin. Signs are counted likewise. A percentage is null where the mean size is within the margin. Agreement between methods doesn't show that they're right.", "quantities": [{"quantity": "the barrier from the lowest earlier minimum on the surface to the saddle, in eV", "methods_and_checks": ["Plane-wave PAW DFT on slabs in the DFT code, with no zero-point terms. A learned potential proposed the structures, r²SCAN+rVV10 converged them, and any other method is a single point on those. Where 17 saddles from the same search were set against experiments, mostly for small molecules on silicon and metals, r²SCAN+rVV10's energy from the gas was off by 0.38 eV on average (70% of their mean size), and too low in 16. Against seven measured activation energies of eliminations from silanes, halodisilanes and germanes in the gas, r²SCAN+rVV10 with zero-point terms was off by 0.18 eV on average (8%), and missed our mark on the changes between like reactions (0.28 eV off, or about 100% of their mean size). On those molecules ωB97M-V (7%) and CCSD(T) (5%) met our marks. The highest step of one atom's removal didn't predict the measured activation energies of eight whole etches of Si and SiO₂, and missed our mark. Three of those, all by halogens or their atoms, had a stage for which no path to a stable product was found, and the other five were off by 0.8 eV on average (about 80%). RPBE has no dispersion term, so can put a state that dispersion binds, as it does a large adsorbed molecule, far too high. The methods' agreement is therefore also counted without it. A value “on a cluster” is a hybrid's on the slab, corrected to the named method on a cluster that is cut from it, and so isn't independent of that hybrid's."], "members": [{"member": "Cl₂", "note": "Its own record lists a doubt. Its layer is crowded, and the value includes that strain or its relief.", "r²SCAN+rVV10": 0.57, "CCSD(T) on a cluster": 0.57, "HSE06-D3(BJ)": 0.6, "rev-vdW-DF2": 0.54, "RPBE": 1.18, "ωB97M-V": 0.57}, {"member": "HCl", "note": "Its own record lists a doubt. Its layer is crowded, and the value includes that strain or its relief.", "r²SCAN+rVV10": 1.44, "CCSD(T) on a cluster": 1.77, "HSE06-D3(BJ)": 1.53, "rev-vdW-DF2": 1.38, "RPBE": 1.96, "ωB97M-V on a cluster": 1.72}], "agreement": {"margin": 0.03, "all methods but CCSD(T) on a cluster and RPBE and ωB97M-V on a cluster": {"on_each_member's_sign": {"agree": 2, "disagree": 0}, "on_each_pair's_order": {"agree": 1, "disagree": 0}}, "all methods": {"on_each_member's_sign": {"agree": 2, "disagree": 0}, "on_each_pair's_order": {"agree": 1, "disagree": 0}}, "HSE06-D3(BJ) against r²SCAN+rVV10": {"on_each_member's_sign": {"agree": 2, "disagree": 0}, "on_each_pair's_order": {"agree": 1, "disagree": 0}, "mean_difference": 0.06, "mean_absolute_difference_as_percent_of_the_mean_size": 6.0, "mean_absolute_difference_in_changes_between_members_as_percent_of_their_mean_size": 6.9}, "rev-vdW-DF2 against r²SCAN+rVV10": {"on_each_member's_sign": {"agree": 2, "disagree": 0}, "on_each_pair's_order": {"agree": 1, "disagree": 0}, "mean_difference": -0.045, "mean_absolute_difference_as_percent_of_the_mean_size": 4.5, "mean_absolute_difference_in_changes_between_members_as_percent_of_their_mean_size": 3.4}, "CCSD(T) on a cluster against r²SCAN+rVV10": {"on_each_member's_sign": {"agree": 2, "disagree": 0}, "on_each_pair's_order": {"agree": 1, "disagree": 0}, "mean_difference": 0.165, "mean_absolute_difference_as_percent_of_the_mean_size": 16.4, "mean_absolute_difference_in_changes_between_members_as_percent_of_their_mean_size": 37.9}, "RPBE against r²SCAN+rVV10": {"on_each_member's_sign": {"agree": 2, "disagree": 0}, "on_each_pair's_order": {"agree": 1, "disagree": 0}, "mean_difference": 0.565, "mean_absolute_difference_as_percent_of_the_mean_size": 56.2, "mean_absolute_difference_in_changes_between_members_as_percent_of_their_mean_size": 10.3}}}, {"quantity": "the largest rise on the whole way from the reactants to the products, any desorption included, in eV", "methods_and_checks": ["Plane-wave PAW DFT on slabs in the DFT code, with no zero-point terms. A learned potential proposed the structures, r²SCAN+rVV10 converged them, and any other method is a single point on those. Where 17 saddles from the same search were set against experiments, mostly for small molecules on silicon and metals, r²SCAN+rVV10's energy from the gas was off by 0.38 eV on average (70% of their mean size), and too low in 16. Against seven measured activation energies of eliminations from silanes, halodisilanes and germanes in the gas, r²SCAN+rVV10 with zero-point terms was off by 0.18 eV on average (8%), and missed our mark on the changes between like reactions (0.28 eV off, or about 100% of their mean size). On those molecules ωB97M-V (7%) and CCSD(T) (5%) met our marks. The highest step of one atom's removal didn't predict the measured activation energies of eight whole etches of Si and SiO₂, and missed our mark. Three of those, all by halogens or their atoms, had a stage for which no path to a stable product was found, and the other five were off by 0.8 eV on average (about 80%). RPBE has no dispersion term, so can put a state that dispersion binds, as it does a large adsorbed molecule, far too high. The methods' agreement is therefore also counted without it. A value “on a cluster” is a hybrid's on the slab, corrected to the named method on a cluster that is cut from it, and so isn't independent of that hybrid's."], "members": [{"member": "Cl₂", "note": "Its own record lists a doubt. Its layer is crowded, and the value includes that strain or its relief.", "r²SCAN+rVV10": 0.57, "CCSD(T) on a cluster": 0.57, "HSE06-D3(BJ)": 0.6, "rev-vdW-DF2": 0.54, "RPBE": 1.28, "ωB97M-V": 0.57}, {"member": "HCl", "note": "Its own record lists a doubt. Its layer is crowded, and the value includes that strain or its relief.", "r²SCAN+rVV10": 1.44, "CCSD(T) on a cluster": 1.77, "HSE06-D3(BJ)": 1.53, "rev-vdW-DF2": 1.38, "RPBE": 2.0, "ωB97M-V on a cluster": 1.72}], "agreement": {"margin": 0.03, "all methods but CCSD(T) on a cluster and RPBE and ωB97M-V on a cluster": {"on_each_member's_sign": {"agree": 2, "disagree": 0}, "on_each_pair's_order": {"agree": 1, "disagree": 0}}, "all methods": {"on_each_member's_sign": {"agree": 2, "disagree": 0}, "on_each_pair's_order": {"agree": 1, "disagree": 0}}, "HSE06-D3(BJ) against r²SCAN+rVV10": {"on_each_member's_sign": {"agree": 2, "disagree": 0}, "on_each_pair's_order": {"agree": 1, "disagree": 0}, "mean_difference": 0.06, "mean_absolute_difference_as_percent_of_the_mean_size": 6.0, "mean_absolute_difference_in_changes_between_members_as_percent_of_their_mean_size": 6.9}, "rev-vdW-DF2 against r²SCAN+rVV10": {"on_each_member's_sign": {"agree": 2, "disagree": 0}, "on_each_pair's_order": {"agree": 1, "disagree": 0}, "mean_difference": -0.045, "mean_absolute_difference_as_percent_of_the_mean_size": 4.5, "mean_absolute_difference_in_changes_between_members_as_percent_of_their_mean_size": 3.4}, "CCSD(T) on a cluster against r²SCAN+rVV10": {"on_each_member's_sign": {"agree": 2, "disagree": 0}, "on_each_pair's_order": {"agree": 1, "disagree": 0}, "mean_difference": 0.165, "mean_absolute_difference_as_percent_of_the_mean_size": 16.4, "mean_absolute_difference_in_changes_between_members_as_percent_of_their_mean_size": 37.9}, "RPBE against r²SCAN+rVV10": {"on_each_member's_sign": {"agree": 2, "disagree": 0}, "on_each_pair's_order": {"agree": 1, "disagree": 0}, "mean_difference": 0.635, "mean_absolute_difference_as_percent_of_the_mean_size": 63.2, "mean_absolute_difference_in_changes_between_members_as_percent_of_their_mean_size": 17.2}}}, {"quantity": "the saddle's energy from the gas, in eV", "methods_and_checks": ["Plane-wave PAW DFT on slabs in the DFT code, with no zero-point terms. A learned potential proposed the structures, r²SCAN+rVV10 converged them, and any other method is a single point on those. Where 17 saddles from the same search were set against experiments, mostly for small molecules on silicon and metals, r²SCAN+rVV10's energy from the gas was off by 0.38 eV on average (70% of their mean size), and too low in 16. Against seven measured activation energies of eliminations from silanes, halodisilanes and germanes in the gas, r²SCAN+rVV10 with zero-point terms was off by 0.18 eV on average (8%), and missed our mark on the changes between like reactions (0.28 eV off, or about 100% of their mean size). On those molecules ωB97M-V (7%) and CCSD(T) (5%) met our marks. The highest step of one atom's removal didn't predict the measured activation energies of eight whole etches of Si and SiO₂, and missed our mark. Three of those, all by halogens or their atoms, had a stage for which no path to a stable product was found, and the other five were off by 0.8 eV on average (about 80%). RPBE has no dispersion term, so can put a state that dispersion binds, as it does a large adsorbed molecule, far too high. The methods' agreement is therefore also counted without it. A value “on a cluster” is a hybrid's on the slab, corrected to the named method on a cluster that is cut from it, and so isn't independent of that hybrid's."], "members": [{"member": "Cl₂", "note": "Its own record lists a doubt. Its layer is crowded, and the value includes that strain or its relief.", "r²SCAN+rVV10": 0.35, "CCSD(T) on a cluster": 0.4, "HSE06-D3(BJ)": 0.4, "rev-vdW-DF2": 0.33, "RPBE": 1.28, "ωB97M-V": 0.39}, {"member": "HCl", "note": "Its own record lists a doubt. Its layer is crowded, and the value includes that strain or its relief.", "r²SCAN+rVV10": 1.28, "CCSD(T) on a cluster": 1.61, "HSE06-D3(BJ)": 1.34, "rev-vdW-DF2": 1.23, "RPBE": 2.0, "ωB97M-V on a cluster": 1.55}], "agreement": {"margin": 0.03, "all methods but CCSD(T) on a cluster and RPBE and ωB97M-V on a cluster": {"on_each_member's_sign": {"agree": 2, "disagree": 0}, "on_each_pair's_order": {"agree": 1, "disagree": 0}}, "all methods": {"on_each_member's_sign": {"agree": 2, "disagree": 0}, "on_each_pair's_order": {"agree": 1, "disagree": 0}}, "HSE06-D3(BJ) against r²SCAN+rVV10": {"on_each_member's_sign": {"agree": 2, "disagree": 0}, "on_each_pair's_order": {"agree": 1, "disagree": 0}, "mean_difference": 0.055, "mean_absolute_difference_as_percent_of_the_mean_size": 6.7, "mean_absolute_difference_in_changes_between_members_as_percent_of_their_mean_size": 1.1}, "rev-vdW-DF2 against r²SCAN+rVV10": {"on_each_member's_sign": {"agree": 2, "disagree": 0}, "on_each_pair's_order": {"agree": 1, "disagree": 0}, "mean_difference": -0.035, "mean_absolute_difference_as_percent_of_the_mean_size": 4.3, "mean_absolute_difference_in_changes_between_members_as_percent_of_their_mean_size": 3.2}, "CCSD(T) on a cluster against r²SCAN+rVV10": {"on_each_member's_sign": {"agree": 2, "disagree": 0}, "on_each_pair's_order": {"agree": 1, "disagree": 0}, "mean_difference": 0.19, "mean_absolute_difference_as_percent_of_the_mean_size": 23.3, "mean_absolute_difference_in_changes_between_members_as_percent_of_their_mean_size": 30.1}, "RPBE against r²SCAN+rVV10": {"on_each_member's_sign": {"agree": 2, "disagree": 0}, "on_each_pair's_order": {"agree": 1, "disagree": 0}, "mean_difference": 0.825, "mean_absolute_difference_as_percent_of_the_mean_size": 101.2, "mean_absolute_difference_in_changes_between_members_as_percent_of_their_mean_size": 22.6}}}, {"quantity": "the adsorption energy, in eV", "methods_and_checks": ["Plane-wave PAW DFT on slabs in the DFT code, with no zero-point terms. A learned potential proposed the structures, r²SCAN+rVV10 converged them, and any other method is a single point on those. Where 17 saddles from the same search were set against experiments, mostly for small molecules on silicon and metals, r²SCAN+rVV10's energy from the gas was off by 0.38 eV on average (70% of their mean size), and too low in 16. Against seven measured activation energies of eliminations from silanes, halodisilanes and germanes in the gas, r²SCAN+rVV10 with zero-point terms was off by 0.18 eV on average (8%), and missed our mark on the changes between like reactions (0.28 eV off, or about 100% of their mean size). On those molecules ωB97M-V (7%) and CCSD(T) (5%) met our marks. The highest step of one atom's removal didn't predict the measured activation energies of eight whole etches of Si and SiO₂, and missed our mark. Three of those, all by halogens or their atoms, had a stage for which no path to a stable product was found, and the other five were off by 0.8 eV on average (about 80%). RPBE has no dispersion term, so can put a state that dispersion binds, as it does a large adsorbed molecule, far too high. The methods' agreement is therefore also counted without it. A value “on a cluster” is a hybrid's on the slab, corrected to the named method on a cluster that is cut from it, and so isn't independent of that hybrid's."], "members": [{"member": "Cl₂", "note": "Its own record lists a doubt. Its layer is crowded, and the value includes that strain or its relief.", "r²SCAN+rVV10": -0.22, "CCSD(T) on a cluster": -0.18, "HSE06-D3(BJ)": -0.2, "rev-vdW-DF2": -0.21, "RPBE": 0.11, "ωB97M-V": -0.17}, {"member": "HCl", "note": "Its own record lists a doubt. Its layer is crowded, and the value includes that strain or its relief.", "r²SCAN+rVV10": -0.16, "CCSD(T) on a cluster": -0.17, "HSE06-D3(BJ)": -0.18, "rev-vdW-DF2": -0.15, "RPBE": 0.04, "ωB97M-V on a cluster": -0.17}], "agreement": {"margin": 0.03, "all methods but CCSD(T) on a cluster and RPBE and ωB97M-V on a cluster": {"on_each_member's_sign": {"agree": 2, "disagree": 0}, "on_each_pair's_order": {"agree": 0, "disagree": 0, "too_close_to_tell": 1}}, "all methods": {"on_each_member's_sign": {"agree": 0, "disagree": 2}, "on_each_pair's_order": {"agree": 0, "disagree": 1}}, "HSE06-D3(BJ) against r²SCAN+rVV10": {"on_each_member's_sign": {"agree": 2, "disagree": 0}, "on_each_pair's_order": {"agree": 0, "disagree": 0, "too_close_to_tell": 1}, "mean_difference": 0.0, "mean_absolute_difference_as_percent_of_the_mean_size": 10.5, "mean_absolute_difference_in_changes_between_members_as_percent_of_their_mean_size": 66.7}, "rev-vdW-DF2 against r²SCAN+rVV10": {"on_each_member's_sign": {"agree": 2, "disagree": 0}, "on_each_pair's_order": {"agree": 1, "disagree": 0}, "mean_difference": 0.01, "mean_absolute_difference_as_percent_of_the_mean_size": 5.3, "mean_absolute_difference_in_changes_between_members_as_percent_of_their_mean_size": 0.0}, "CCSD(T) on a cluster against r²SCAN+rVV10": {"on_each_member's_sign": {"agree": 2, "disagree": 0}, "on_each_pair's_order": {"agree": 0, "disagree": 0, "too_close_to_tell": 1}, "mean_difference": 0.015, "mean_absolute_difference_as_percent_of_the_mean_size": 13.2, "mean_absolute_difference_in_changes_between_members_as_percent_of_their_mean_size": 83.3}, "RPBE against r²SCAN+rVV10": {"on_each_member's_sign": {"agree": 0, "disagree": 2}, "on_each_pair's_order": {"agree": 0, "disagree": 1}, "mean_difference": 0.265, "mean_absolute_difference_as_percent_of_the_mean_size": 139.5, "mean_absolute_difference_in_changes_between_members_as_percent_of_their_mean_size": 216.7}}}, {"quantity": "the reaction energy, in eV", "methods_and_checks": ["Plane-wave PAW DFT on slabs in the DFT code, with no zero-point terms. A learned potential proposed the structures, r²SCAN+rVV10 converged them, and any other method is a single point on those. Where 17 saddles from the same search were set against experiments, mostly for small molecules on silicon and metals, r²SCAN+rVV10's energy from the gas was off by 0.38 eV on average (70% of their mean size), and too low in 16. Against seven measured activation energies of eliminations from silanes, halodisilanes and germanes in the gas, r²SCAN+rVV10 with zero-point terms was off by 0.18 eV on average (8%), and missed our mark on the changes between like reactions (0.28 eV off, or about 100% of their mean size). On those molecules ωB97M-V (7%) and CCSD(T) (5%) met our marks. The highest step of one atom's removal didn't predict the measured activation energies of eight whole etches of Si and SiO₂, and missed our mark. Three of those, all by halogens or their atoms, had a stage for which no path to a stable product was found, and the other five were off by 0.8 eV on average (about 80%). RPBE has no dispersion term, so can put a state that dispersion binds, as it does a large adsorbed molecule, far too high. The methods' agreement is therefore also counted without it. A value “on a cluster” is a hybrid's on the slab, corrected to the named method on a cluster that is cut from it, and so isn't independent of that hybrid's."], "members": [{"member": "Cl₂", "note": "Its own record lists a doubt. Its layer is crowded, and the value includes that strain or its relief.", "r²SCAN+rVV10": -2.46, "CCSD(T) on a cluster": -2.48, "HSE06-D3(BJ)": -2.34, "rev-vdW-DF2": -2.19, "RPBE": -1.11, "ωB97M-V": -2.62}, {"member": "HCl", "note": "Its own record lists a doubt. Its layer is crowded, and the value includes that strain or its relief.", "r²SCAN+rVV10": -0.95, "CCSD(T) on a cluster": -0.93, "HSE06-D3(BJ)": -0.86, "rev-vdW-DF2": -0.72, "RPBE": -0.04, "ωB97M-V on a cluster": -0.99}], "agreement": {"margin": 0.03, "all methods but CCSD(T) on a cluster and RPBE and ωB97M-V on a cluster": {"on_each_member's_sign": {"agree": 2, "disagree": 0}, "on_each_pair's_order": {"agree": 1, "disagree": 0}}, "all methods": {"on_each_member's_sign": {"agree": 2, "disagree": 0}, "on_each_pair's_order": {"agree": 1, "disagree": 0}}, "HSE06-D3(BJ) against r²SCAN+rVV10": {"on_each_member's_sign": {"agree": 2, "disagree": 0}, "on_each_pair's_order": {"agree": 1, "disagree": 0}, "mean_difference": 0.105, "mean_absolute_difference_as_percent_of_the_mean_size": 6.2, "mean_absolute_difference_in_changes_between_members_as_percent_of_their_mean_size": 2.0}, "rev-vdW-DF2 against r²SCAN+rVV10": {"on_each_member's_sign": {"agree": 2, "disagree": 0}, "on_each_pair's_order": {"agree": 1, "disagree": 0}, "mean_difference": 0.25, "mean_absolute_difference_as_percent_of_the_mean_size": 14.7, "mean_absolute_difference_in_changes_between_members_as_percent_of_their_mean_size": 2.6}, "CCSD(T) on a cluster against r²SCAN+rVV10": {"on_each_member's_sign": {"agree": 2, "disagree": 0}, "on_each_pair's_order": {"agree": 1, "disagree": 0}, "mean_difference": 0.0, "mean_absolute_difference_as_percent_of_the_mean_size": 1.2, "mean_absolute_difference_in_changes_between_members_as_percent_of_their_mean_size": 2.6}, "RPBE against r²SCAN+rVV10": {"on_each_member's_sign": {"agree": 2, "disagree": 0}, "on_each_pair's_order": {"agree": 1, "disagree": 0}, "mean_difference": 1.13, "mean_absolute_difference_as_percent_of_the_mean_size": 66.3, "mean_absolute_difference_in_changes_between_members_as_percent_of_their_mean_size": 29.1}}}]}